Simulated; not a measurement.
{"property": "XPS core-level shifts at a defect", "host": "monoclinic HfO₂", "formula": "HfO2", "space_group": "P2_1/c", "defect": "Si on a site of Hf next to Sn on a site of Hf", "symbol": "Si_Hf–Sn_Hf(0)", "charge": 0, "series": ["Core-level shifts of Si in monoclinic HfO₂", "Core-level shifts of Sn in monoclinic HfO₂", "Core-level shifts of the host's atoms around a guest on a site of Hf next to Sn on a site of Hf in monoclinic HfO₂"], "method": "Every value is calculated by DFT, and not measured, in the plane-wave PAW program VASP 6.6.1. The cell has 144 sites, on a lattice from r²SCAN in our DFT code, with one mean-value k-point, a cutoff of 410 eV and the PAW files Hf_sv_GW, O, Si_GW and Sn_d. The start is the lowest state of this charge in an earlier search of many sites, shapes and spins, in r²SCAN and HSE06. Its relaxation is in the meta-GGA r²SCAN, as a closed shell. That state's bonds, charges and core levels are used to choose at most three atoms, within 5.5 Å of the defect. On that structure, r²SCAN, the screened hybrid HSE06 and the GGA PBEsol give each one's binding energy as the difference of two total energies (ΔSCF), without and with a whole core hole. Its electron leaves the cell, the valence electrons relax, and the atoms and the other core electrons are held. The hole has no spin, and there is no spin–orbit coupling. Such an energy holds a constant of the PAW file, so only its shift is given, from a reference in the same supercell. Our own code aligns each cell with the perfect one by its far atoms' core levels, and takes out the potential of a charged defect's images, as Kumagai and Oba's point charges (Phys. Rev. B 89, 195205) in the crystal's calculated static permittivity. Bader charges are from critic2, with the smooth valence density summed in the whole density's basins, so they can differ from all-electron ones. The warm-ups start from neutral atoms' density, which in a charged cell draws a harmless warning from VASP's mixer (BRMIX).", "definitions": "A positive shift is to a higher binding energy. It's that between two peaks of one sample, with one Fermi level, in the limit of few defects. A defect that moves the Fermi level also moves all the peaks together, which isn't counted. A charged defect's own potential is counted, with no screening by free carriers or by a nearby defect of the other sign. The initial-state part is from the Kohn–Sham core level in the ground state, and the screening part is the rest, which is negative where the electrons screen the hole better than at the reference. The final state is the one that an SCF with a closed shell reached, and there are no satellites, widths or intensities. Few atoms lie beside a dilute defect, so a shift doesn't show that its peak could be seen. A small v is a vacancy.", "lab_check": "This method missed its lab check, whose mark was a mean miss of 25%. On 36 shifts of a host's atom with one or two known bonds changed, r²SCAN's mean miss was 0.63 eV, or 56% of the measured shifts' mean size (59% in HSE06 and 52% in PBEsol). Of the 34 that were measured at 0.3 eV or more, it gave 33 the right sign and 1 almost no shift, but it gave the smaller shift of Si–H in silicon the wrong sign. All are lines of O, C, Si, Ge or As, so no metal's line was checked, and none was measured at a lone defect in a bulk crystal. They are of the same bond at a surface, at an interface or in a film, where its strain, screening and charge differ. Our shift was too large in 13 of the 14 where our defect was charged (mostly O–H), and too small in 15 of the 22 where it was neutral. On 6 shifts between two forms of a guest, mostly in heavily doped or implanted samples, r²SCAN's mean miss was 2.55 eV (89%), with every sign right. Most of that miss is from two shifts in SiO₂ between forms of opposite charge, which it made about 2.5 times too large.", "known_error": "In our tests in r²SCAN, a cell about twice as large moved 35 shifts at 16 charged defects by a mean 0.02 eV (1.5% of their mean size) and at most 0.08, and 12 shifts at 6 neutral ones by a mean 0.04 eV (6%) and at most 0.15, at a deep defect in silicon. A cutoff of 600 eV with harder PAW files for the light elements moved 20 shifts by a mean 0.01 eV (0.7%). Like atoms' core levels in the perfect cells differ by up to 0.04 eV, and mostly by under 0.01, so a shift of under 0.1 eV means little. Searching 61 defects again, with three times the random moves, found a lower state at 7 of their 183 stable charges (4%).", "notes": ["In our tests on a few gas molecules, the frozen core of this PAW file for Si made Si 2p shifts about 10% larger than all-electron ΔSCF's in PySCF with bonds to F or Cl, and about 20% with bonds to O."], "lines": [{"line": "Si 2p", "atom": "Si1", "which": "the defect's own Si", "neighbours_in_r²SCAN": "4 O at 1.65 to 1.69 Å", "Bader_charge_in_r²SCAN_e": 3.15, "against": "the line of Si_Hf(0) in the same crystal", "shift_eV": {"r²SCAN": -0.12, "HSE06": -0.12, "PBEsol": -0.13}, "agreement_between_methods": "The three methods agree on the sign. They span 0.01 eV, or 8% of their mean size.", "parts_in_r²SCAN_eV": {"initial_state": -0.14, "screening": 0.02}, "alignment_and_images_included_in_r²SCAN_eV": 0.02, "reference_sites_in_r²SCAN": [{"neighbours": "4 O at 1.64 to 1.73 Å", "Bader_charge_e": 3.15}]}, {"line": "Sn 3d", "atom": "Sn2", "which": "the defect's own Sn", "neighbours_in_r²SCAN": "6 O at 2.00 to 2.12 Å", "Bader_charge_in_r²SCAN_e": 2.55, "against": "the line of Sn_Hf(0) in the same crystal", "shift_eV": {"r²SCAN": 0.05, "HSE06": 0.05, "PBEsol": 0.05}, "agreement_between_methods": "The three methods agree that it's within 0.1 eV of zero. They span 0.00 eV.", "parts_in_r²SCAN_eV": {"initial_state": -0.01, "screening": 0.06}, "alignment_and_images_included_in_r²SCAN_eV": -0.06, "reference_sites_in_r²SCAN": [{"neighbours": "7 O at 2.04 to 2.39 Å", "Bader_charge_e": 2.56}]}, {"line": "O 1s", "atom": "O4", "which": "the O whose bonds the defect changes most, or one of several such, which is on or near a site of its own, 1.7 Å from the nearest part of the defect", "neighbours_in_r²SCAN": "1 Si at 1.67 Å, 1 Sn at 2.07 Å and 1 Hf at 2.11 Å", "Bader_charge_in_r²SCAN_e": -1.45, "against": "the line of O on the same kind of site in the perfect crystal", "shift_eV": {"r²SCAN": 1.23, "HSE06": 1.25, "PBEsol": 1.12}, "shift_from_the_mean_line_of_all_its_sites_eV": {"r²SCAN": 0.99, "HSE06": 0.99, "PBEsol": 0.89}, "agreement_between_methods": "The three methods agree on the sign. They span 0.13 eV, or 11% of their mean size.", "parts_in_r²SCAN_eV": {"initial_state": 0.85, "screening": 0.38}, "alignment_and_images_included_in_r²SCAN_eV": -0.04, "reference_sites_in_r²SCAN": [{"share": 0.5, "neighbours": "4 Hf at 2.14 to 2.25 Å", "Bader_charge_e": -1.35, "shift_from_the_mean_eV": 0.24}, {"is_this_atom's": true, "share": 0.5, "neighbours": "3 Hf at 2.04 to 2.14 Å", "Bader_charge_e": -1.29, "shift_from_the_mean_eV": -0.24}]}], "structure_in_r²SCAN": {"shape": "One Si lies 0.65 Å from a 7-fold site of Hf, with 4 O at 1.65 to 1.69 Å. One Sn lies on a 7-fold site of Hf, with 6 O at 2.00 to 2.12 Å. Those two atoms are 3.17 Å apart.", "largest_force_eV_per_Å": 0.03, "triplet_above_the_closed_shell_at_this_structure_and_k_point_eV": 4.58, "nearest_and_most_shifted_atoms": {"columns": "atom, x, y and z (Å from the defect's middle), Bader charge (e), and initial-state shift (eV; Hf 4f, O 1s, Si 2p and Sn 3d) from its own site in the perfect crystal, or for one of the defect's own atoms from its reference", "rows": ["Si1 0.379 -0.960 -1.202 +3.15 -0.14", "Sn2 -0.379 0.960 1.202 +2.55 -0.01", "O3 1.064 0.134 -2.231 -1.49 +0.55", "O4 0.819 -0.499 0.347 -1.45 +0.85", "O5 1.468 -2.239 -1.230 -1.48 +0.51", "O6 -1.237 -0.538 -0.963 -1.50 -0.01", "O7 1.324 1.991 1.414 -1.29 +0.19", "O8 -1.118 2.120 -0.336 -1.33 +0.40", "O9 0.343 0.164 2.987 -1.30 +0.14", "O10 -1.941 -0.244 1.877 -1.35 +0.26", "O11 -1.516 2.404 2.264 -1.35 +0.25", "O12 -1.182 -3.044 -0.295 -1.29 -0.56", "O13 -0.716 -2.838 -3.081 -1.30 -0.71", "O14 -1.262 -0.121 -3.479 -1.28 -0.76", "Hf15 2.480 -1.761 0.686 +2.64 +0.18", "Hf16 2.079 1.272 3.279 +2.64 -0.04", "Hf17 2.824 -3.884 -2.012 +2.67 +0.42"]}, "references": {"Si_Hf(0)": "One Si lies 0.52 Å from a 7-fold site of Hf, with 4 O at 1.64 to 1.73 Å.", "Sn_Hf(0)": "One Sn lies on a 7-fold site of Hf, with 7 O at 2.04 to 2.39 Å."}, "primitive_cell_Å": ["5.1136 0.0000 -0.0068", "0.0000 5.1816 0.0000", "-0.8647 0.0000 5.2237"], "supercell_matrix": [[-1, 2, -1], [1, 2, 1], [2, -1, -1]], "nearest_image_Å": 12.4}, "run_times": ["r²SCAN relaxation in VASP, with core levels and a triplet's single point, 3 runs (144 atoms): 533 to 2,099 s each on 16 vCPUs (AMD EPYC, Intel Xeon).", "r²SCAN relaxation of the perfect cell in VASP, with core levels and Bader charges (144 atoms): 341 s on 16 vCPUs (AMD EPYC).", "r²SCAN single point in VASP, and its Bader charges in critic2, 4 runs (144 atoms): 196 to 274 s each on 16 vCPUs (AMD EPYC, Intel Xeon).", "r²SCAN single points without a core hole and with each, in VASP, from a semilocal warm-up, 4 runs (144 atoms): 379 to 1,224 s each on 16 vCPUs (AMD EPYC).", "HSE06 single point without a core hole, in VASP, from a semilocal warm-up, 4 runs (144 atoms): 1,096 to 2,164 s each on 16 vCPUs (AMD EPYC, Intel Xeon).", "HSE06 single point with a core hole, in VASP, from a semilocal warm-up, 7 runs (144 atoms): 1,254 to 4,670 s each on 16 vCPUs (AMD EPYC, Intel Xeon).", "PBEsol single points without a core hole and with each, in VASP, from a semilocal warm-up, 4 runs (144 atoms): 199 to 580 s each on 16 vCPUs (AMD EPYC).", "PBEsol single point without a core hole, in VASP, from a semilocal warm-up (144 atoms): 222 s on 16 vCPUs (AMD EPYC)."]}